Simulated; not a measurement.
{"formula": "PbSn3Te4", "space_group": "Pm-3m", "property": "core-level shift in X-ray photoemission", "of": {"line": "Sn 3d", "reference": "white tin, in space group 141"}, "method": {"name": "r²SCAN without spin–orbit coupling, with a core electron taken out of one atom in a supercell of 32 atoms, and the valence electrons relaxed (ΔSCF). Our own script subtracts the reference crystal's result", "program": "VASP 6.6.1, with our DFT code and pydefect 0.10.1 for a charged supercell's images", "known_error": "In our tests on 31 lines of mostly covalent crystals with a gap and no oxygen or halogen, it missed the measured shifts by 0.3 eV on average, usually too high, and by about 0.9 in diamond, AlN and ZnS, while in ionic oxides most shifts were about 1 eV too high."}, "notes": ["The hole leaves the supercell charged. The screening part includes a correction of +0.05 eV for its periodic images, with the electrons' permittivity of 44.6 that our DFT code gives in r²SCAN.", "Counted from the valence band's top, as the known error's measurements of such crystals are too, a shift tells as much of that top as of the atom's charge. Counted from the Fermi level, as most spectra are, the line would lie higher by up to that top's real distance from the conduction band. The top is r²SCAN's, whose error differs between kinds of state, so a small shift between two crystals with unlike tops may be the functional's.", "If the valence band's top is mainly of the p states of Te, spin–orbit coupling would raise it, and the shift with it, by tenths of an eV.", "A positive shift is a higher binding energy than the reference's. The initial-state part is from the level's depth in the ground state, and the screening part is positive where the hole is screened less well than in the reference. Satellites, vibrations and surfaces are left out.", "The level's depth is from the crystal's own cell, and the screening part from two runs of the supercell with the same settings, with the hole and without. There the hole's atom is a species of its own, and the others may have softer PAW files.", "The reference was calculated at its measured structure.", "The remaining notes are on the crystal's structure and ground state.", "Without spin–orbit coupling, the gap in r²SCAN+rVV10 of a compound of Pb, Bi or Po can be far wider than the real one, as it is in PbTe and Bi₂Te₃."], "caution": "Some of these results are doubtful; see the notes after them.", "values": {"binding_energy_from_the_valence_band_top_eV": 485.84, "binding_energy_shift_eV": 0.94, "initial_state_part_eV": 0.66, "screening_part_eV": 0.29, "counted_from": "the valence band's top", "reference_counted_from": "the Fermi level"}, "structure": {"cell": {"a": 6.375}, "sites": [["Pb", "1a", 0, 0, 0], ["Sn", "3c", 0, 0.5, 0.5], ["Te", "1b", 0.5, 0.5, 0.5], ["Te", "3d", 0.5, 0, 0]], "relaxed_in": "r²SCAN+rVV10", "starting_structure": "an ordered model of a disordered alloy, made by putting other elements into a structure from the Materials Project or the Crystallography Open Database and relaxing it with the learned potential PET-OMat"}, "ground_state": {"method": "r²SCAN+rVV10", "program": "our DFT code", "energy_above_hull_meV_per_atom": 5, "magnetic_order": "none"}, "notes_on_the_results": {"notes": ["In r²SCAN, whose gaps are usually too narrow, the hole pulls an empty level down to the valence band, and 0.1 electrons fall into it. That makes the energy less sure than usual. If a real hole does so too, its line has satellites, and this is the energy of its best screened part."]}, "run_times": {"this_property": ["Our DFT code, r²SCAN DFPT permittivity and Born charges with their ground state (8 atoms, 128 k-points, 686-point k-mesh for the density and further k-points of its own for the field's response): 44 s on 16 vCPUs (AMD EPYC).", "pydefect, image-charge correction: 2 s on 4 vCPUs (AMD EPYC).", "Its runs, timed or not, include those on its reference."]}}